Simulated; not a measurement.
{"material": "amorphous Ti₄₂Bi₃₃Nb₂₅ oxide", "family": "optical oxide films and glasses", "design": {"base": "Ti", "second": "Bi", "second_percent": 33, "third": "Nb", "third_percent": 25, "fourth": null, "fourth_percent": 0}, "nominal_atomic_percent": {"Bi": 11.15, "Nb": 8.45, "O": 66.22, "Ti": 14.19}, "method": "One cell of this glass, which learned potentials quenched from the melt and DFT then relaxed. One cell's values scatter about the glass's. Springs kept the hot anions from pairing. So fast a quench leaves more disorder than a real glass has, and the composition may really crystallise or unmix. VASP then calculated the cells in r²SCAN+rVV10 at one k-point, without spin. A learned potential proposes how the ions follow a strain or a field, and directions in which it slides are pinned. That can leave one cell's modulus a fifth too high. The moduli are Voigt's averages, an upper bound. Neighbours are counted within 1.32 times the cation's usual distance to its three nearest anions, and their means are over the cations. The mean bond length averages each kind of bond's median. The formation energy is from the elements' crystals and molecules, with no correction. The electrons' responses are plain r²SCAN's. The spectrum is of independent electrons on a finer mesh, with the empty bands raised by HSE06's shift. Tauc's line is fitted where α is 30,000 to 200,000 per cm, and no gap is given where it ends well below the cells' lowest transitions. The index is at 633 nm, from ε∞ in a finite field, with that spectrum's dispersion.", "check_against_measurements": {"summary": "Against measurements on dense films and bulk glasses of oxides and oxynitrides, this method's mean error, and its root-mean-square error in a change, were: density 1% low and 5% (45 cases); Young's modulus 18% low and 21% (29 cases); index 1% high and 3% (34 cases); dielectric constant κ 3% low and 37% (76 cases); Tauc gap 13% low and 23% (31 cases, and 1 with no value). Over amorphous materials of all sorts, they were 1% high and 2% for 50 bond lengths, and 1% high and 13% for 53 coordination numbers. No formation energy or thermal conductivity was compared.", "properties": {"density": {"bar": "met", "least_change_taken_as_resolved": "12%"}, "Young's modulus": {"bar": "missed, with an error in a change of 21% (23% among films), against a bar of 11% and 64% for predicting no change", "least_change_taken_as_resolved": "26%"}, "refractive index": {"bar": "missed, with an error in a change of 4.1% among films, against a bar of 3.5% and 19% for predicting no change", "least_change_taken_as_resolved": "7%"}, "dielectric constant κ": {"bar": "missed, with an error in a change of 37% (45% among films), against a bar of 15% and 90% for predicting no change", "least_change_taken_as_resolved": "57%"}, "Tauc gap": {"bar": "missed, with an error in a change of 23%, against a bar of 9% and 39% for predicting no change", "least_change_taken_as_resolved": "26%"}, "mean bond length": {"bar": "missed, with an error in a change of 2.7% among films, against a bar of 2% and 22% for predicting no change", "least_change_taken_as_resolved": "4%"}, "mean coordination number": {"bar": "missed, with an error in a change of 13% (15% among films), against a bar of 10% and 69% for predicting no change", "least_change_taken_as_resolved": "17%"}}}, "atoms_in_the_cell": {"Bi": 11, "Nb": 9, "O": 67, "Ti": 14}, "density_g_per_cm3": 6.085, "youngs_modulus_gpa": 84.35, "mean_coordination": 5.735, "mean_bond_length_angstrom": 2.076, "formation_energy_ev_per_atom": -2.661, "bulk_modulus_gpa": 80.377, "shear_modulus_gpa": 31.828, "failures": [], "structure_from_the_learned_potential": {"cubic_cell_side_angstrom": 11.084, "positions_angstrom": {"Bi": [[7.0, 2.099, 0.713], [10.002, 7.227, 10.19], [7.124, 0.649, 7.55], [10.553, 9.568, 7.13], [3.38, 10.081, 6.101], [0.248, 1.017, 3.835], [5.592, 5.073, 9.493], [10.238, 3.996, 0.534], [3.748, 2.76, 5.833], [8.313, 3.011, 3.806], [5.15, 8.273, 10.823]], "Nb": [[0.706, 8.879, 2.316], [4.204, 1.182, 9.006], [7.121, 7.73, 7.63], [8.943, 9.837, 0.918], [8.817, 4.148, 8.068], [0.841, 1.866, 7.031], [10.262, 1.168, 9.684], [1.432, 7.191, 5.518], [2.917, 11.03, 1.334]], "O": [[7.788, 6.989, 5.839], [4.277, 10.193, 3.891], [2.544, 7.04, 7.327], [9.074, 2.442, 10.54], [8.833, 7.899, 8.237], [3.043, 7.957, 4.663], [8.221, 8.722, 2.493], [1.066, 3.096, 5.698], [0.624, 2.591, 10.28], [2.559, 4.145, 0.615], [9.25, 6.458, 3.65], [10.423, 2.592, 7.94], [10.238, 10.326, 2.693], [9.767, 4.902, 9.579], [3.867, 6.422, 10.599], [1.836, 10.359, 2.872], [5.106, 5.247, 5.019], [2.539, 0.961, 5.781], [0.469, 8.033, 3.929], [6.437, 6.538, 0.941], [4.929, 1.757, 7.361], [0.222, 5.639, 4.937], [4.19, 9.468, 1.494], [2.262, 7.88, 1.952], [4.463, 4.907, 7.746], [1.415, 9.209, 6.172], [5.158, 3.819, 1.515], [5.182, 1.624, 4.816], [7.609, 2.796, 8.14], [5.626, 7.796, 3.548], [5.332, 7.338, 6.381], [8.508, 3.366, 1.739], [9.165, 1.051, 4.069], [0.683, 0.228, 8.736], [4.453, 1.181, 1.917], [3.386, 0.18, 10.57], [3.184, 10.784, 8.222], [10.738, 7.385, 6.472], [3.922, 6.237, 2.308], [10.19, 11.013, 11.074], [10.85, 3.244, 3.394], [1.181, 5.398, 2.45], [4.031, 2.794, 10.034], [7.647, 0.065, 1.069], [2.811, 3.374, 3.453], [9.199, 9.518, 5.404], [8.984, 0.302, 8.617], [3.313, 8.613, 9.648], [2.378, 2.339, 8.181], [6.786, 1.886, 2.827], [9.148, 6.072, 0.886], [2.529, 5.524, 5.318], [8.28, 8.691, 10.761], [1.233, 6.587, 10.885], [2.031, 1.631, 1.53], [7.436, 5.44, 8.184], [0.943, 8.465, 9.089], [10.51, 8.389, 1.014], [9.238, 4.697, 6.289], [1.527, 9.984, 0.355], [6.664, 9.475, 7.562], [7.006, 5.58, 3.271], [11.024, 0.515, 6.037], [5.968, 0.578, 9.377], [6.901, 10.59, 4.173], [5.927, 7.185, 9.072], [2.029, 5.046, 9.073]], "Ti": [[1.976, 9.973, 9.614], [3.971, 8.476, 3.144], [1.13, 4.331, 3.958], [2.288, 6.993, 9.332], [3.397, 2.909, 1.819], [5.535, 0.544, 3.517], [9.597, 6.31, 5.434], [8.627, 10.207, 3.928], [3.98, 6.028, 6.445], [8.186, 6.815, 2.216], [5.523, 5.483, 2.1], [2.204, 3.474, 9.821], [2.338, 6.034, 1.205], [6.208, 6.632, 4.822]]}}, "structure_relaxed_by_dft": {"cubic_cell_side_angstrom": 11.0, "positions_angstrom": {"Bi": [[6.744, 2.16, 0.9], [9.891, 7.199, 10.099], [7.012, 0.623, 7.41], [10.521, 9.518, 7.208], [3.426, 10.102, 5.996], [0.25, 1.03, 3.832], [5.408, 5.099, 9.575], [10.198, 4.04, 0.511], [3.848, 2.739, 5.701], [8.398, 3.145, 3.82], [5.329, 8.733, 10.36]], "Nb": [[0.635, 8.91, 2.281], [4.14, 1.124, 9.008], [7.036, 7.57, 7.524], [8.648, 9.888, 1.081], [8.754, 4.04, 8.21], [0.904, 1.898, 6.958], [10.105, 1.208, 9.597], [1.533, 7.236, 5.421], [3.127, 10.84, 1.533]], "O": [[7.801, 6.807, 5.759], [4.213, 10.219, 3.212], [2.614, 6.943, 7.223], [8.927, 2.782, 10.06], [8.74, 7.842, 8.14], [3.063, 8.081, 4.498], [8.148, 8.673, 2.724], [1.164, 3.175, 5.699], [0.594, 2.523, 10.276], [2.405, 4.06, 0.616], [9.438, 6.229, 3.729], [10.409, 2.556, 7.904], [10.122, 10.329, 2.774], [9.896, 5.061, 9.491], [3.507, 6.106, 10.401], [1.778, 10.32, 2.937], [5.338, 4.998, 5.007], [2.489, 1.006, 5.715], [0.464, 8.047, 3.918], [6.017, 6.685, 0.476], [4.885, 1.725, 7.36], [0.393, 5.634, 5.027], [4.186, 9.023, 1.19], [2.106, 7.754, 1.898], [4.394, 4.768, 7.668], [1.506, 9.167, 6.186], [5.219, 3.967, 1.35], [5.018, 1.246, 4.834], [7.543, 2.718, 7.789], [5.53, 7.492, 3.331], [5.338, 7.255, 6.15], [8.559, 3.128, 1.698], [9.037, 1.11, 4.19], [0.62, 0.172, 8.877], [4.622, 1.247, 1.72], [3.5, 10.965, 10.555], [3.154, 10.629, 8.154], [10.79, 7.358, 6.528], [3.821, 6.178, 2.201], [9.703, 0.245, 0.189], [10.79, 3.271, 3.428], [1.133, 5.354, 2.406], [3.919, 2.663, 10.143], [7.222, 10.98, 1.666], [2.864, 3.352, 3.354], [9.124, 9.416, 5.489], [8.916, 0.277, 8.502], [3.259, 8.43, 9.577], [2.392, 2.237, 8.202], [6.614, 2.15, 3.039], [9.015, 5.985, 0.846], [2.728, 5.591, 5.079], [7.927, 8.881, 10.777], [1.019, 6.506, 10.768], [2.175, 1.514, 1.528], [7.43, 5.389, 8.315], [0.891, 8.38, 9.04], [10.159, 8.361, 1.175], [9.356, 4.656, 6.481], [1.52, 9.9, 0.493], [6.512, 9.298, 7.566], [7.13, 5.662, 2.98], [10.968, 0.524, 6.029], [5.928, 0.516, 9.326], [6.778, 10.4, 4.394], [5.667, 7.113, 8.86], [1.773, 4.918, 8.869]], "Ti": [[1.987, 9.824, 9.654], [3.883, 8.111, 2.829], [1.221, 4.353, 3.895], [2.199, 6.808, 9.187], [3.41, 2.894, 1.688], [5.671, 0.464, 3.409], [9.681, 6.21, 5.618], [8.539, 10.178, 4.067], [4.027, 5.932, 6.383], [8.54, 6.85, 2.379], [5.566, 5.719, 1.883], [2.109, 3.416, 9.742], [2.253, 5.994, 1.052], [6.265, 6.443, 4.692]]}}, "run_times": ["melt and quench on the learned potential PET-MAD-S 1.6 (with VASP's single points, to correct its pressure), 6 runs (101 to 103 atoms): 7,459 to 9,130 s each on 4 vCPUs (AMD EPYC).", "r²SCAN+rVV10 relaxation in VASP, 6 runs (101 to 103 atoms): 793 to 7,749 s each on 16 vCPUs (AMD EPYC, Intel Xeon).", "r²SCAN response to a field in VASP, 3 runs (101 to 103 atoms): 2,251 to 3,133 s each on 16 vCPUs (AMD EPYC, Intel Xeon).", "r²SCAN response to a field in VASP (again, by damped steps, as the Born charges had missed their sum rule), 3 runs (101 to 103 atoms): 3,525 to 5,137 s each on 16 vCPUs (AMD EPYC).", "r²SCAN+rVV10 force constants in VASP, 3 runs (101 to 103 atoms): 821 to 973 s each on 16 vCPUs (AMD EPYC).", "r²SCAN+rVV10 elastic constants in VASP, 6 runs (101 to 103 atoms): 976 to 2,782 s each on 16 vCPUs (AMD EPYC).", "HSE06 levels in VASP, 4 runs (101 to 103 atoms): 263 to 565 s each on 16 vCPUs (AMD EPYC).", "r²SCAN optical spectrum in VASP, 4 runs (101 to 103 atoms): 601 to 1,271 s each on 16 vCPUs (AMD EPYC).", "r²SCAN response to a field in VASP, with no result: 9,294 s on 16 vCPUs (AMD EPYC)."]}